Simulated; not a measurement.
{"formula": "Ir2S3", "space_group": "Pbcn", "property": "relaxed structure and ground state", "method": {"name": "LDA", "program": "dft", "in_general": "The crystal is relaxed with density functional theory in a plane-wave PAW code, using LDA, the local density approximation, with spin. DFT starts from a learned potential's guess (PET-MAD or PET-OMat) where that lies near the starting structure, and from the starting structure too where the guess goes far. A few collinear magnetic orders are tried wherever a moment survives, and the relaxation keeps the starting symmetry unless such an order lowers it. All this is at 0 K, for perfectly ordered crystals, without zero-point energy, spin–orbit coupling, a Hubbard U or long-range dispersion forces.", "caveats": ["Its PAW files were made for PBE, and in tests two programs' LDA formation energies typically differed by 0.01 eV per atom, and by 0.02 in oxides."]}, "structure": {"cell": {"a": 8.38, "b": 5.964, "c": 6.085}, "sites": [["Ir", "8d", 0.1089, 0.2492, 0.0294], ["S", "4c", 0, 0.5435, 0.25], ["S", "8d", 0.1502, 0.1094, 0.3905]], "relaxed_in": "LDA", "starting_structure": "a calculated one from the Materials Project", "before_relaxation": {"space_group": "Pbcn", "cell": {"a": 8.514, "b": 6.04, "c": 6.175}, "sites": [["Ir", "8d", 0.108, 0.2492, 0.0296], ["S", "4c", 0, 0.5447, 0.25], ["S", "8d", 0.1501, 0.1094, 0.3911]]}}, "values": {"volume_Å3_per_atom": 15.21, "density_g_per_cm3": 10.5, "formation_energy_eV_per_atom": -0.527, "band_gap_eV": 0.79, "least_direct_gap_eV": 0.87, "magnetic_order": "none"}, "notes_on_the_results": {"notes": ["Relaxed Ir₂S₃: space group Pbcn, 20 atoms in the primitive cell, 15.21 Å³ per atom, 10.50 g/cm³", "Neighbours: Ir has 6 S at 2.29 to 2.39 Å [IrS₆ octahedron, angles 78 to 110°]. S1 has 4 Ir (2 at 2.29 and 2 at 2.39 Å). S2 has 4 Ir (1 at 2.33, 1 at 2.35 and 2 at 2.38 Å). The shortest Ir–Ir distance is 3.25 Å.", "Formation energy: −0.527 eV per atom, from fcc Ir (space group Fm-3m) and orthorhombic S₈ (space group Fddd).", "Magnetism: no moments survive from a start with parallel spins.", "Band gap (LDA): 0.79 eV, indirect, from Γ to a point near k = (0, 0.29, 0). The least direct gap is 0.87 eV, at Γ. Here k is in the reciprocal axes of the conventional cell."]}, "run_times": {"this_calculation": ["LDA single point, 3 runs (20 atoms): from 15 s (192 k-points) to 25 s (36 k-points, spin-polarised) on 4 vCPUs (AMD EPYC), summing to 55 s.", "LDA relaxation (20 atoms, 72 k-points, 6 steps): 10 s on 16 vCPUs (AMD EPYC).", "LDA single point with band energies (20 atoms, 72 k-points, bands at 108 k-points): 11 s on 16 vCPUs (AMD EPYC).", "LDA single point with band energies (20 atoms, 72 k-points, bands at 11 k-points): 12 s on 4 vCPUs (AMD EPYC).", "Together these used 10 vCPU-minutes."]}}